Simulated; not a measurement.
{"formula": "Ba3TiS5", "space_group": "I4/mcm", "property": "Bader charges", "method": {"name": "r²SCAN+rVV10, with Bader's analysis of the density", "program": "our DFT code", "known_error": "In our tests on over 100 crystals, our DFT code's and VASP's mean charges of an element differed by 0.01 e in the median, and by about 0.3 e at most, in perchlorates, where our DFT code's match a calculation with all the electrons."}, "notes": ["Sites are numbered by element in the order of the structure's list, and are given only where an element's atoms differ by 0.05 e or more.", "A Bader charge is not an oxidation state: in a salt it's usually smaller, and in an alloy it also counts how the atoms share the space.", "Our own script averages the atoms' charges, and gives any maximum of the density on a bond between two like atoms of a non-metal or metalloid to those atoms.", "The remaining notes are on the crystal's structure and ground state.", "The gap in r²SCAN+rVV10 is typically 20 to 30% too narrow, by our tests."], "structure": {"cell": {"a": 8.421, "c": 13.867}, "sites": [["Ba", "4a", 0, 0, 0.25], ["Ba", "8h", 0.1612, 0.6612, 0], ["Ti", "4b", 0, 0.5, 0.25], ["S", "4c", 0, 0, 0], ["S", "16l", 0.1492, 0.6492, 0.3479]], "relaxed_in": "r²SCAN+rVV10", "starting_structure": "a measured one from the Crystallography Open Database"}, "values": {"mean_charges_e": {"Ba": 1.49, "Ti": 1.77, "S": -1.25}, "charges_of_unlike_sites_e": {"Ba1": 1.55, "Ba2": 1.46, "S1": -1.39, "S2": -1.22}, "mean_basin_volumes_Å3": {"Ba": 26.3, "Ti": 9.8, "S": 31.4}}, "ground_state": {"method": "r²SCAN+rVV10", "program": "our DFT code", "energy_above_hull_meV_per_atom": 0, "magnetic_order": "none"}, "run_times": {"this_property": ["Our DFT code, r²SCAN+rVV10 single point with Bader charges (18 atoms, 75 k-points): 18 s on 4 vCPUs (AMD EPYC)."]}}